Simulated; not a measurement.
{"formula": "HIO3", "space_group": "P2_12_12_1", "property": "Pockels effect", "method": {"name": "r²SCAN perturbation theory for χ⁽²⁾, the Raman tensors and the Born charges, and r²SCAN+rVV10 finite displacements for the vibrations at Γ, in a clamped cell at 0 K and at low optical frequency", "program": "The DFT code, with our own scripts for combining those by Veithen, Gonze and Ghosez's formula", "known_error": "In our tests on ten bulk crystals with gaps over 1.5 eV in r²SCAN, a main entry was typically 16% from the measured one and 0.6 to 1.3 times it, but three or four times off against films of AlN and GaN, and other entries were rougher."}, "notes": ["r is in Voigt's notation, with x, y and z along a, b and c. Symmetry gives the entries that aren't listed, and all change sign in the inverted crystal.", "Each largest value is over all polarisations of the light and directions of the field. The field's sense, which isn't given, is the one that makes r positive, and its parts' signs follow that.", "A field E changes the refractive index n by −n³rE/2.", "The groups that contain hydrogen are held in one orientation here. In a real crystal such groups often turn or are disordered, which can average their share of the effect away.", "The values leave out spin–orbit coupling.", "The remaining notes are on the crystal's structure and ground state.", "The gap in r²SCAN+rVV10 is typically 20 to 30% too narrow, by our tests.", "With spin–orbit coupling a gap in r²SCAN+rVV10 is usually too narrow, so it needn't be nearer the real one than the gap without."], "values": {"largest_r_pm_per_V": 7.21, "largest_n3r_pm_per_V": 58.1, "largest_n3r_over_the_permittivity_along_the_field_pm_per_V": 6.52, "of_the_largest_r": {"light_polarised": "at θ = 52° from z and φ = 34° from x", "field": "at θ = 61° from z and φ = 63° from x", "electrons_part_pm_per_V": 1.85, "ions_part_pm_per_V": 5.36, "clamped_permittivity_along_the_field": 10.8, "vibrations_that_give_most": [{"frequency_cm-1": 139, "part_pm_per_V": 1.18, "kinetic_energy": "54% on I and 46% on O"}, {"frequency_cm-1": 238, "part_pm_per_V": 0.72, "kinetic_energy": "93% on O"}]}, "of_the_largest_n3r_over_the_permittivity": {"light_polarised": "at θ = 57° from z and φ = 53° from x", "field": "at θ = 50° from z and φ = 23° from x", "refractive_index": 2.032, "r_pm_per_V": 6.45, "electrons_part_pm_per_V": 1.74, "ions_part_pm_per_V": 4.72, "clamped_permittivity_along_the_field": 8.31, "vibrations_that_give_most": [{"frequency_cm-1": 80, "part_pm_per_V": 0.75, "kinetic_energy": "80% on I and 20% on O"}, {"frequency_cm-1": 700, "part_pm_per_V": 0.73, "kinetic_energy": "89% on O and 11% on I"}]}, "r_pm_per_V": {"r52": -7.0, "r63": -6.11, "r41": -5.18}, "electrons_parts_pm_per_V": {"r52": -1.72, "r63": -1.63, "r41": -1.45}, "ions_parts_pm_per_V": {"r52": -5.28, "r63": -4.48, "r41": -3.72}, "refractive_indices_for_light_polarised": {"along a": 1.924, "along b": 2.096, "along c": 2.038}}, "measured": ["Measured: refractive index 1.98 (α, at 633 nm).", "Measured: refractive index 1.96 (α, single crystal, at 633 nm, along c).", "Measured: refractive index 1.95 (at 589 nm)."], "structure": {"cell": {"a": 5.449, "b": 5.782, "c": 7.587}, "sites": [["H", "4a", 0.2411, 0.1755, 0.3678], ["I", "4a", 0.2102, 0.5916, 0.338], ["O", "4a", 0.0724, 0.9748, 0.2566], ["O", "4a", 0.1, 0.6657, 0.5538], ["O", "4a", 0.16, 0.6968, 0.9203]], "relaxed_in": "r²SCAN+rVV10", "starting_structure": "a measured one, of the deuterated compound, from the Crystallography Open Database"}, "ground_state": {"method": "r²SCAN+rVV10", "program": "dft", "energy_above_hull_meV_per_atom": 0, "magnetic_order": "none"}, "notes_on_the_results": {"notes": ["The electrons' response keeps r²SCAN's own gap, which is about 3.6 eV on its k-mesh, though a mesh can miss the band edges. The cell is clamped, as above its acoustic resonances, so the part that a piezoelectric strain adds is left out.", "The product n³r is largest for about the same light and field as r.", "The remaining notes are on the crystal's structure and ground state.", "Its volume ends 5% smaller than in the measured structure from which it began. The calculation leaves out thermal and zero-point expansion."]}, "run_times": {"this_property": ["r²SCAN DFPT Raman tensors and χ⁽²⁾ with their ground state (20 atoms, 18 k-points, 48-point k-mesh for the density and further k-points of its own for the field's response): 75 s on 16 vCPUs (AMD EPYC).", "r²SCAN+rVV10 finite-difference Γ-point phonons with their ground state (20 atoms, 36 k-points): 81 s on 16 vCPUs (AMD EPYC).", "r²SCAN DFPT permittivity and Born charges with their ground state (20 atoms, 36 k-points, further k-points of its own for the field's response): 17 s on 16 vCPUs (AMD EPYC).", "Together these used 46 vCPU-minutes."]}}